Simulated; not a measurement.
{"formula": "CsTc(PO4)2", "space_group": "R-3", "property": "orbital make-up of the electronic states", "method": {"name": "r²SCAN, with Löwdin's projections of the states", "program": "our DFT code", "known_error": "In our tests on 61 crystals, our DFT code and VASP agreed within 0.05 eV on a centre and 1 point on a share nine times in ten, but another choice of orbitals often changes a share by 10 to 60% of itself, and typically moves a centre by 0.1 eV, or by 0.3 for an early metal's d and 0.7 for a metal's p."}, "notes": ["Our DFT code projects the states on free atoms' orbitals, made orthogonal by Löwdin's method, and our own script averages over energy, so counts and shares are approximate.", "A shell's centre is the mean energy of the middle 80% of its filled states, over all its element's atoms, and its marks are the means around their 10% and 90% points. Its count includes its share of the bonds, so a formally empty shell has one too.", "What a shell has below the lowest energy that is counted, as in the 2s bands of N, O and F, is left out, so its count can be short.", "Energies are from the Fermi level, and states are counted down to −12 eV, or −17 for Cs 5p. A shell may have gaps between its marks, so its centre is a mean and needn't be a level. Weight in a distant band can pull a mark far out, and the centre too.", "Densities of states are of both spins, and are converged to about 5%, except beside narrow peaks and in dips. Those at the Fermi level are averaged over about 0.1 eV, so beside a steep edge they take in its tail.", "The empty d shell of Cs isn't projected on, though those of Ca, Sr and Ba are. So the other atoms' figures take in part of that weight, and can read up to about a fifth higher than they would beside one of those three.", "The rest of the states lies in shells that aren't named, such as most elements' outer s, or in no orbital, as between the atoms. Most metals' empty p shells aren't projected on, so their neighbours' counts and shares take in part of that weight.", "These states are calculated without spin–orbit coupling, which would split Cs 5p.", "The remaining notes are on the crystal's structure and ground state.", "Without a U, r²SCAN can turn an insulating oxide or halide with moments into a metal.", "r²SCAN can give a metal moments that are too large, or that the real one lacks, and can choose the wrong order."], "caution": "The crystal's structure or ground state is in some doubt; see the notes after the results.", "structure": {"cell": {"a": 4.875, "c": 27.444}, "sites": [["Cs", "3a", 0, 0, 0], ["Tc", "3b", 0, 0, 0.5], ["P", "6c", 0, 0, 0.2286], ["O", "6c", 0, 0, 0.2827], ["O", "18f", 0.0168, 0.3932, 0.8744]], "relaxed_in": "r²SCAN", "starting_structure": "a calculated one from the Alexandria database"}, "values": {"filled_shells": {"Cs 5p": {"electrons_per_atom": 6.0, "centre_eV": -6.21, "lower_mark_eV": -6.5, "upper_mark_eV": -5.3}, "Tc 4d": {"electrons_per_atom": 4.5, "centre_eV": -4.36, "lower_mark_eV": -8.8, "upper_mark_eV": -0.3}, "P 3p": {"electrons_per_atom": 1.1, "centre_eV": -5.89, "lower_mark_eV": -8.2, "upper_mark_eV": -2.6}, "O 2p": {"electrons_per_atom": 5.0, "centre_eV": -3.81, "lower_mark_eV": -7.7, "upper_mark_eV": -1.4}}, "states_at_the_fermi_level_per_eV_per_atom": 0.17, "mean_states_per_eV_per_atom_in_ranges_from_the_fermi_level": {"−1.5 to 0 eV": 0.41, "−0.3 to 0 eV": 0.25, "0 to 0.3 eV": 0.084, "0 to 1.5 eV": 0.11}, "shares_at_the_fermi_level_percent": {"O 2p": 49, "Tc 4d": 47, "P 3p": 1, "the rest": 3}, "states_at_the_fermi_level_per_eV_per_atom_of_its_element": {"Tc 4d": 0.95, "P 3p": 0.007, "O 2p": 0.12}}, "ground_state": {"method": "r²SCAN", "program": "our DFT code", "energy_above_hull_meV_per_atom": 25, "magnetic_order": "ferromagnetic", "kind_of_order_is_decided_in_this_method": false}, "notes_on_the_results": {"notes": ["Within 1.5 eV of the Fermi level the density of states, per eV and atom and averaged over about 0.1 eV, is highest (1.54) at −1.30 eV. It stays above half of that from −1.53 to −1.18 eV, which reaches beyond those 1.5 eV. Unaveraged, it is under 0.002, as in a gap or a very light band, from about +0.54 to +1.09 eV.", "The remaining notes are on the crystal's structure and ground state.", "The magnetic order is undecided, since the lowest states are too close to rank with confidence.", "The Tc ions lie on a symmetry axis and, by a rough count from the net moment, may have their d level partly filled. Uniform strains that split it led to no clearly lower state, but no run started from a Jahn–Teller distortion that alternates from ion to ion. So r²SCAN could have missed a gap that needs such a distortion, or an order of the orbitals or charges.", "The ground state's Fermi level lies about 0.5 eV below a gap of about 0.6 eV, with 1 hole between them for every 12 atoms."]}, "run_times": {"this_property": ["Our DFT code, r²SCAN single point with density of states (12 atoms, 9×9×9 k-mesh, 16×16×16 k-mesh for the density of states, spin-polarised): 2.4 min on 16 vCPUs (Intel Xeon)."]}}